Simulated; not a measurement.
{"formula": "MnCuGaAl", "space_group": "Pmmm", "property": "optical response and colour of a metal", "method": {"name": "r²SCAN", "program": "dft", "known_error": "In our tests on 21 metals, its reflectance near 633 nm missed the measured one by 4 percentage points in the median, but by 19 to 28 in copper, TiN and AuAl₂, and in an earlier test by 38 in VN."}, "notes": ["The spectrum is that of independent particles, without local fields or spin–orbit coupling. The free electrons' damping isn't calculated, but taken as 0.1 eV. The transitions between bands are smeared by 0.1 eV, and their lifetimes, which would smooth peaks and dips, are left out.", "A reflectance is a flat surface's at normal incidence, and the colour is that of its mirror reflection in daylight. They and ε are means over polarisations. The film is free-standing and has that mean ε, and the sunlight is AM1.5G. The sphere is far smaller than the wavelength, and a value for a range is a mean over photon energy.", "r²SCAN puts the filled d bands of Cu too high, so any transitions from them begin too low, in a true metal by some tenths of an eV. These are the figures of the magnetic order that is given, and can change much with that order. The plasma energy and colour can be far off if the moments are false.", "The lowest plasmon is taken as the first energy at which ε₁ rises through zero with an ε₂ under 2, or under 5 if that zero is sharp. The strongest peak of energy loss can lie far higher. Over 8 eV ε₁ often grazes zero, so the plasmon can be many eV wide, and another zero could have counted. Its energy hasn't been tested against measurement.", "The remaining notes are on the crystal's structure and ground state.", "r²SCAN can give a metal moments that are too large, or that the real one lacks, and can choose the wrong order."], "structure": {"cell": {"a": 3.605, "b": 3.818, "c": 3.885}, "sites": [["Mn", "1a", 0, 0, 0], ["Cu", "1g", 0, 0.5, 0.5], ["Ga", "1f", 0.5, 0.5, 0], ["Al", "1d", 0.5, 0, 0.5]], "relaxed_in": "r²SCAN", "starting_structure": "a calculated one from the Alexandria database"}, "values": {"unscreened_plasma_energy_of_free_electrons_eV": 6.42, "least_unscreened_plasma_energy_over_polarisations_eV": 6.12, "polarisation_of_plasmon_and_onset": "along a", "lowest_plasmon_eV": 16.82, "interband_onset_eV": null, "reflectance_percent": {"450 nm": 46, "550 nm": 52, "633 nm": 51, "650 nm": 52}, "permittivity_at_633_nm": {"ε1": -0.27, "ε2": 17}, "interband_ε2": {"0.5 eV": 21, "0.75 eV": 16, "1 eV": 15, "1.25 eV": 18, "1.5 eV": 18, "2 eV": 16, "3 eV": 12, "5 eV": 12}, "plasmonic_quality_−ε1/ε2_at_633_nm": 0.02, "colour_CIELAB": {"L*": 77, "a*": -3, "b*": 5, "C*": 6}, "sunlight_absorbed_by_an_opaque_piece_percent": 40, "daylight_through_a_10_nm_film_percent": 27, "width_of_hyperbolic_range_eV": 0.0, "absorption_of_a_small_sphere_in_water_um2_per_um3": {"400 to 700 nm": 17, "700 to 1350 nm": 6.8}, "mean_interband_ε2_from_800_to_2500_nm": 17}, "ground_state": {"method": "r²SCAN", "program": "dft", "energy_above_hull_meV_per_atom": 18, "magnetic_order": "ferromagnetic"}, "notes_on_the_results": {"notes": ["The free electrons' plasma energy is 6.42 eV (6.9 along a, 6.1 along b and 6.2 along c). The plasmon is given for light polarised along a, where the crystal conducts best. That polarisation's ε₁ first rises through zero at 2.72 eV, but with an ε₂ of 12 that is too damped to count as a plasmon. The lowest zero that is sharp, or has little loss, is the plasmon at 16.82 eV.", "Up to 8 eV, the mean ε₂ of the transitions between bands has local peaks of 19 at 1.4 eV and 15 at 4.4 eV. For light polarised along a, the ε₂ of the transitions between bands is already over 1 at 0.3 eV, the lowest energy that is looked at, so no onset is given. A clear window, in which it stays under 1 just above the plasmon, is looked for only where the plasmon lies under 5 eV.", "At 633 nm, by axis, ε is −2.1 + 17i along a, 0.18 + 18i along b and 1.1 + 16i along c. Depending on the polarisation, it reflects 53% along a, 52% along b and 49% along c, a contrast of 5 points by the unrounded values.", "The absorption of a small sphere of it in water has no strong, clear peak between 0.5 and 5 eV, but rises to 44 μm² per μm³ by 5 eV. The sphere's plasmon needs ε₁ near −3.5 and a small ε₂.", "From 1.82 eV to 2.59 eV, ε₁ is negative for one polarisation and positive for another, and that is the widest of several such stretches. But to count as hyperbolic it has to be larger in size than ε₂ in both, and no such range is 0.05 eV wide. Within that stretch it comes nearest at 2.24 eV, where ε is −3.4 + 16i along a, −2.4 + 17i along b and 3.6 + 17i along c."]}, "run_times": {"this_property": ["r²SCAN single point with independent-particle optics (4 atoms, 3,744 k-points, 1,872-point k-mesh for the optics, 50 bands, k·p interpolation between the k-points, spin-polarised): 50 s on 16 vCPUs (AMD EPYC)."]}}